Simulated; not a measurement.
{"formula": "La2AgSn2", "space_group": "P4/mbm", "property": "Bader charges", "method": {"name": "r²SCAN, with Bader's analysis of the density", "program": "our DFT code", "known_error": "In our tests on over 100 crystals, our DFT code's and VASP's mean charges of an element differed by 0.01 e in the median, and by about 0.3 e at most, in perchlorates, where our DFT code's match a calculation with all the electrons."}, "notes": ["A Bader charge is not an oxidation state: in a salt it's usually smaller, and in an alloy it also counts how the atoms share the space.", "Our own script averages the atoms' charges, and gives any maximum of the density on a bond between two like atoms of a non-metal or metalloid to those atoms.", "Electrons between the atoms, as in an electride, count as an atom's unless the density has a maximum there.", "The values leave out spin–orbit coupling."], "structure": {"cell": {"a": 7.769, "c": 4.839}, "sites": [["La", "4g", 0.1727, 0.6727, 0], ["Ag", "2b", 0, 0, 0.5], ["Sn", "4h", 0.3672, 0.8672, 0.5]], "relaxed_in": "r²SCAN", "starting_structure": "a calculated one from the Alexandria database"}, "values": {"mean_charges_e": {"La": 1.34, "Ag": -0.63, "Sn": -1.03}, "mean_basin_volumes_Å3": {"La": 25.9, "Ag": 29.7, "Sn": 32.3}}, "ground_state": {"method": "r²SCAN", "program": "our DFT code", "energy_above_hull_meV_per_atom": 123, "magnetic_order": "none"}, "run_times": {"this_property": ["Our DFT code, r²SCAN single point with Bader charges (10 atoms, 300 k-points): 64 s on 4 vCPUs (Intel Xeon)."]}}